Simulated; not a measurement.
{"formula": "Mn3Pd4Sn", "space_group": "I4/mmm", "property": "relaxed structure and formation energy", "method": {"name": "r²SCAN", "program": "dft", "known_error": "On magnetic metals in our tests, it missed measured formation enthalpies by 0.08 eV per atom and volumes by 2% on average. Its competing phases and elements may have used any of our builds. Put on one zero, their energies agreed within 0.13 meV per atom in nine of ten, but about one magnetic run in fifty ended in another state."}, "notes": ["The values with spin–orbit coupling rest on a further run, with no atom moved and the spins started along c. All the others leave it out.", "The hull is built from a list of measured and predicted phases of these elements, in the same method. Most of those were relaxed by a learned potential and then loosely by DFT, which in a few left the potential's cell as it was.", "In our tests the cohesive energies of 22 transition metals missed by 0.4 eV per atom on average, and a compound carries its elements' errors in proportion.", "The states at the Fermi level are averaged over about 0.1 eV.", "A label such as Mn1 counts that element's sites, in the structure's order.", "The formation energy is relative to antiferromagnetic δ-Mn (lower in r²SCAN than its usual form), fcc Pd (ferromagnetic in r²SCAN, unlike the real metal; the moments lower that metal by about 10 meV per Pd atom) and grey Sn.", "Our list of phases has no other structure of this formula, so none was compared.", "r²SCAN puts grey tin, the reference for Sn, about 0.1 eV per atom too far below white tin, the metal (against the real difference in Mehl et al., arXiv:2010.07168). So a metal's formation energy can be about 0.1 eV too high for each Sn atom, as our fit to measured intermetallics also finds, with a wide scatter. That changes its energy above the hull only where elemental Sn is a competing phase.", "r²SCAN can give a metal moments that are too large, or that the real one lacks, and can choose the wrong order.", "r²SCAN's large moments on Mn made several metals' volumes over 5% too large in our tests."], "caution": "Some of these results are doubtful; see the notes after them.", "structure": {"cell": {"a": 4.136, "c": 14.559}, "sites": [["Mn", "2a", 0, 0, 0], ["Mn", "4e", 0, 0, 0.2499], ["Pd", "8g", 0, 0.5, 0.1286], ["Sn", "2b", 0, 0, 0.5]], "relaxed_in": "r²SCAN", "before_relaxation": {"source": "a calculated one from the Alexandria database", "space_group": "I4/mmm", "cell": {"a": 4.431, "c": 12.951}, "sites": [["Mn", "2a", 0, 0, 0], ["Mn", "4e", 0, 0, 0.2492], ["Pd", "8g", 0, 0.5, 0.1299], ["Sn", "2b", 0, 0, 0.5]]}}, "values": {"formation_energy_eV_per_atom": -0.504, "energy_above_hull_meV_per_atom": 33, "cohesive_energy_eV_per_atom": 4.17, "band_gap_eV": 0.0, "states_at_fermi_level_per_eV_per_atom": 0.31, "unenhanced_sommerfeld_coefficient_mJ_per_K2_per_mol_of_atoms": 0.74, "density_g_per_cm3": 9.46, "volume_Å3_per_atom": 15.56, "magnetic_order": "ferrimagnetic", "kind_of_order_is_decided_in_this_method": false, "net_moment_μB_per_formula_unit": 4.6, "formation_energy_with_spin_orbit_eV_per_atom": -0.499, "band_gap_with_spin_orbit_eV": 0.0, "states_at_fermi_level_with_spin_orbit_per_eV_per_atom": 0.32, "dimensions_of_bonding": 3, "is_polar": false, "nearest_neighbours_Å": {"Mn–Pd": 2.72, "Pd–Sn": 2.79}, "neighbours": {"Mn1": "8 Pd at 2.79 Å and 4 Sn at 2.92 Å [cuboctahedron]", "Mn2": "8 Pd at 2.72 Å and 4 Mn at 2.92 Å [cuboctahedron]", "Pd": "6 Mn (4 at 2.72 and 2 at 2.79 Å), 2 Sn at 2.79 Å and 4 Pd at 2.92 Å [cuboctahedron]", "Sn": "8 Pd at 2.79 Å and 4 Mn at 2.92 Å [cuboctahedron]"}, "lowest_mixture_of_other_formulas": [{"formula": "MnPd", "space_group": "P4/mmm", "share_of_atoms": 0.5, "formation_energy_eV_per_atom": -0.544, "structure_is_from": "the Materials Project"}, {"formula": "Pd2MnSn", "space_group": "Fm-3m", "share_of_atoms": 0.5, "formation_energy_eV_per_atom": -0.529, "structure_is_from": "the Materials Project"}], "energy_above_that_mixture_meV_per_atom": 33}, "notes_on_the_results": {"notes": ["DFT reaches this structure both by itself and after a learned potential has taken the relaxation's first steps. No distortion of lower symmetry was looked for, except any that an order of spins or orbitals brings, so the crystal may be unstable against one.", "The crystal's relaxation moved far from the starting structure.", "The magnetic order is undecided, since the lowest states are too close to rank with confidence.", "In its magnetic order, a distortion shifts atoms by up to 0.03 Å, which is averaged out in the structure that is given."]}, "run_times": {"relaxation_and_ground_state": ["The learned potential PET-OMat, first guess at the structure, which DFT may not use (8 atoms): 8 s on 4 vCPUs (AMD EPYC).", "r²SCAN single point, 20 runs (8 atoms, spin-polarised): from 8 s (75 k-points) to 47 s (800 k-points) on 4 vCPUs (AMD EPYC), summing to 6.5 min.", "r²SCAN single point, 13 runs (16 atoms, spin-polarised): from 8 s (196 k-points, light settings) to 27 s (384 k-points) on 16 vCPUs (AMD EPYC), summing to 3.1 min.", "r²SCAN relaxation, 9 runs (spin-polarised): from 11 s (8 atoms, 288 k-points, 5 steps) to 58 s (16 atoms, 384 k-points, 9 steps) on 16 vCPUs (AMD EPYC), summing to 4.1 min.", "r²SCAN relaxation (8 atoms, 147 k-points, spin-polarised, 4 steps): 18 s on 4 vCPUs (AMD EPYC).", "r²SCAN single point with band energies (8 atoms, 800 k-points, bands at 172 k-points, spin-polarised): 25 s on 16 vCPUs (AMD EPYC).", "r²SCAN single point with density of states (8 atoms, 147 k-points, 1,176-point k-mesh for the density of states, spin-polarised): 15 s on 16 vCPUs (AMD EPYC).", "r²SCAN+SOC single point with density of states (8 atoms, 147 k-points, 1,176-point k-mesh for the density of states): 32 s on 16 vCPUs (AMD EPYC).", "Together these used 2.7 vCPU-hours."]}}